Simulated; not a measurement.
{"formula": "Ca2MgGa7", "space_group": "P-4m2", "property": "plasma frequency and Fermi velocity", "method": {"name": "r²SCAN", "program": "The DFT code and BoltzTraP2 26.3.1", "known_error": "In our tests on 28 metals, its plasma frequencies missed the measured ones by 13% in the median and were mostly too high, most of all in the magnets Fe and FeSn, at 1.7 and 2.6 times the measured."}, "notes": ["BoltzTraP2 interpolated the bands from 654 irreducible k-points. The sums over the Fermi surface are at 300 K, without spin–orbit coupling. The plasma frequency is Drude's, unscreened. All electrons are taken to have one mean free path λ, which isn't calculated. Correlations that make electrons heavier are left out."], "structure": {"cell": {"a": 4.285, "c": 10.997}, "sites": [["Ca", "2g", 0, 0.5, 0.26], ["Mg", "1a", 0, 0, 0], ["Ga", "1b", 0.5, 0.5, 0], ["Ga", "1c", 0.5, 0.5, 0.5], ["Ga", "1d", 0, 0, 0.5], ["Ga", "2g", 0, 0.5, 0.6338], ["Ga", "2g", 0, 0.5, 0.8567]], "relaxed_in": "r²SCAN", "starting_structure": "a calculated one from the Alexandria database"}, "values": {"plasma_frequency_eV": 4.22, "rms_fermi_velocity_1e5_m_per_s": 8.3, "resistivity_times_mean_free_path_1e-16_ohm_m2": 25.0, "lowest_plasma_frequency_eV": 2.19, "highest_plasma_frequency_eV": 4.93, "resistivity_times_mean_free_path_along_best_axis_1e-16_ohm_m2": 18.9, "resistivity_times_mean_free_path_along_worst_axis_1e-16_ohm_m2": 71.7}, "ground_state": {"method": "r²SCAN", "program": "dft", "energy_above_hull_meV_per_atom": 4, "magnetic_order": "none"}, "notes_on_the_results": {"notes": ["The plasma frequency is 4.93 eV in the ab plane and 2.19 along c, with a root mean square of 4.22. On their own k-mesh, these sums have 0.20 states per eV and atom at the Fermi level.", "The resistivity times λ is 18.9 × 10⁻¹⁶ Ω m² in the ab plane and 71.7 along c, with a harmonic mean of 25.0."]}, "run_times": {"this_property": ["r²SCAN single point with band energies (10 atoms, 256 k-points, bands at 50 k-points): 28 s on 4 vCPUs (AMD EPYC).", "r²SCAN single point with band energies, 6 runs (10 atoms, 256 k-points): from 15 s (bands at 105 k-points) to 39 s (bands at 320 k-points) on 16 vCPUs, summing to 2.8 min.", "BoltzTraP2, band interpolation and Boltzmann transport, 4 runs (10 atoms, 5 bands): from 5 s (105 irreducible k-points) to 9 s (654 irreducible k-points) on 4 vCPUs (AMD EPYC), summing to 26 s.", "Together these used 48 vCPU-minutes."]}}